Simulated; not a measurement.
{"formula": "MgCd4Te5", "space_group": "I-4m2", "property": "point defect", "of": {"defect": "Te vacancy", "site": ["Te", "2c", 0, 0.5, 0.25]}, "method": {"name": "HSE06 supercell at one k-point, with the atoms held where r²SCAN+rVV10 left them after a search in PBEsol, and corrected for its size", "program": "VASP 6.6.1, with our DFT code for the band gap and the permittivities, and pydefect 0.10.1 for the correction", "known_error": "Seven anion vacancies' levels were 0.5 eV from measured ones on average."}, "notes": ["Charges from +2 to −2 were calculated, in a supercell of 50 atoms whose images lie 10.3 Å apart. There, at one mean-value k-point, away from Γ, VASP relaxed 15 defect structures with PBEsol, and then, with r²SCAN+rVV10, the best at each charge that the defect held. A relaxation stops, often at its first step in the second functional, once it is predicted to gain under 4 meV more in the first or 8 meV in the second, and that gain is counted. One that runs out of steps may have up to 50 meV left. The size correction (after Kumagai and Oba) uses a static permittivity of 9.6 to 9.7 by axis. Of three sites it is on the one that is lowest at a charge of +2, by 0.03 and 0.28 eV in PBEsol. Its other charges were started only there, and on another site its levels may differ.", "Only the nearest neighbours are listed, so longer bonds may be left out.", "The remaining notes are on the crystal's structure and ground state.", "The gap in r²SCAN+rVV10 is typically 20 to 30% too narrow, by our tests.", "With spin–orbit coupling a gap in r²SCAN+rVV10 is usually too narrow, so it needn't be nearer the real one than the gap without."], "caution": "Some of these results are doubtful; see the notes after them.", "values": {"host_band_gap_eV": 1.86, "stable_charges": [2, 0, -2], "transition_levels": [{"charges": "+2/0", "above_valence_band_eV": 1.1, "below_conduction_band_eV": 0.76}, {"charges": "0/-2", "above_valence_band_eV": 1.8, "below_conduction_band_eV": 0.06}]}, "structure": {"cell": {"a": 4.602, "c": 32.477}, "sites": [["Mg", "2a", 0, 0, 0], ["Cd", "4e", 0, 0, 0.1997], ["Cd", "4e", 0, 0, 0.4009], ["Te", "2c", 0, 0.5, 0.25], ["Te", "4f", 0, 0.5, 0.0484], ["Te", "4f", 0, 0.5, 0.6494]], "relaxed_in": "r²SCAN+rVV10", "starting_structure": "a calculated one, made by putting other elements into a structure from the Materials Project or the Crystallography Open Database and relaxing it with the learned potential PET-OMat"}, "ground_state": {"method": "r²SCAN+rVV10", "program": "our DFT code", "energy_above_hull_meV_per_atom": 1, "magnetic_order": "none"}, "notes_on_the_results": {"notes": ["VASP then ran HSE06 on six of the defect's structures and on the perfect cell, with the atoms held. Those are the states that were stable in r²SCAN or might become so, and the hybrid hasn't tested any other charge. The valence-band top is the perfect cell's highest level, moved by r²SCAN's step from its k-point to the true top, and the gap of 1.9 eV is HSE06's by our DFT code. These values leave out spin–orbit coupling, which narrows the ground state's gap by 0.25 eV.", "As the Fermi level rises through the gap, the defect's charge goes from +2 to 0, then −2. (+2/0) lies 1.10 eV above the valence-band top and 0.76 eV below the conduction-band bottom. It takes more than one electron at once (negative U), and there the charge +1 lies 0.50 eV higher. (0/−2) lies 1.80 eV above the valence-band top and 0.06 eV below the conduction-band bottom. It takes more than one electron at once (negative U), and there the charge −1 lies 0.16 eV higher.", "Counting from the valence-band top, the study from r²SCAN+rVV10's energies, in the same gap, has (+2/0) at 0.88 eV; (0/−2) at 1.61 eV.", "At a charge of +2, its 4 nearest Cd (at first 2.82 Å away) move about 0.7 Å outwards. At a charge of 0, its 4 nearest Cd (at first 2.82 Å away) move by up to 0.5 Å outwards and 0.9 Å inwards. At a charge of −2, one Cd atom nearby moves 1.0 Å towards the site, and then has 1 Cd at 2.79 Å and 3 Te at 2.93 to 3.26 Å, while 3 other Cd atoms move 0.9 Å towards the site.", "That near the conduction-band bottom, and at so high a charge, (0/−2) may not lie in the gap at all, given the error of the correction for the cell's size."]}, "run_times": {"this_property": ["Our DFT code, r²SCAN single point, 2 runs (10 atoms): 7 s (25 k-points) and 15 s (128 k-points) on 4 vCPUs (Intel Xeon Platinum 8488C).", "Our DFT code, r²SCAN single point with band energies, 3 runs (10 atoms): from 10 s (25 k-points, bands at 3 k-points) to 24 s (25 k-points, bands at 49 k-points) on 4 vCPUs, summing to 45 s.", "Our DFT code, HSE06 single point (10 atoms, 25 k-points): 37 s on 16 vCPUs (AMD EPYC).", "Our DFT code, r²SCAN DFPT Γ-point phonons, permittivity and Born charges with their ground state (10 atoms, 49 k-points, 200-point k-mesh for the density and further k-points of its own for the field's response): 3.2 min on 4 vCPUs (AMD EPYC 9R45).", "pydefect, finite-size charge corrections, 24 runs: 2 to 4 s each on 4 vCPUs, summing to 60 s.", "Its runs, timed or not, include those on the perfect crystal, and the semilocal search for the defect's structures."]}}